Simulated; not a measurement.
{"material": "amorphous SiO₂/largely crystalline HfO₂ with an oxide layer of 75% Li and 25% Ca", "family": "dipole layers between amorphous silica and largely crystalline hafnia", "design": {"dopant": "Li", "codopant": "Ca", "share": 25}, "added_cations_1e14_per_cm2": {"Ca": 1.81, "Li": 5.44}, "method": "Learned potentials made this structure. NEP89 quenched the two films, and PET-MAD relaxed them, and then, with every mass set to 25 u, melted the middle of the stack at 5000 K, held it at 3200 K for 4.5 ps, cooled it to 1400 K in 9 ps and then to 100 K, and relaxed it. r²SCAN at 500 eV (PAW, Γ point, dipole correction) then relaxed it for up to 12 steps, towards 0.12 eV/Å. Atoms tagged 0 stayed where the potentials put them, and those tagged 2 moved as one body. The undoped stacks' and crystalline oxides' values were calculated beforehand in the DFT code, with the same PAW files. A threshold shift is the vacuum step of a blank, which is the same stack with a layer of HfO₂, less this stack's.", "check_against_measurements": "This method missed its check: for six elements, differences between mean shifts were 0.32 V off, where 0.25 was allowed and predicting no change gives 0.44. That supports a large change's direction, and not its size. The other quantities are unchecked. No measured shift was compared for Ca. No measured shift was compared for Li.", "limits": "There is no silicon channel, gate metal or fixed charge, and the layer was put at the interface by hand. The potentials have no explicit long-range electrostatics. PET-MAD's energies favour large dipoles more than r²SCAN's do, so it probably exaggerates differences between layers. The slab's free faces can set its gap. The melt's height is fixed by an assumed volume for each oxide, which the added thickness mostly repeats.", "note": "This is one small glass. Its step scatters from glass to glass by 0.6 to 1.2 V, depending on the layer, so only the mean of many is a prediction. A state's shares are as the DFT code divides it among the atoms, and another division would give other shares.", "zero_of_the_shifts": "The blank only adds HfO₂ to HfO₂, which should shift nothing, yet its vacuum step lies 0.26 ± 0.05 V from that of the stack with no layer, for an unknown cause. So the zero of these shifts is unsure by about that much, and those from the blank were mostly more negative than the measured ones.", "threshold_shift_of_all_cells_V": {"mean": -0.872, "standard_error": 0.086, "cells": 127, "mean_from_the_stack_with_no_layer": -0.613}, "r2SCAN": {"vacuum_step_hafnia_less_silica_eV": 0.546, "slab_gap_eV": 3.518, "highest_filled_state_shares": {"O": 0.96, "Si": 0.0, "Hf": 0.04, "Li": 0.0, "Ca": 0.0}, "lowest_empty_state_shares": {"O": 0.64, "Si": 0.33, "Hf": 0.01, "Li": 0.02, "Ca": 0.0}, "threshold_shift_V": -2.105, "largest_force_left_eV_per_angstrom": 0.07, "dopants": {"Ca": {"effective_coordination_number": 4.79, "oxygen_bond_angstrom": 2.35, "share_of_its_oxygens_on_Si": 0.64, "share_of_its_oxygens_on_Hf": 0.82}, "Li": {"effective_coordination_number": 3.28, "oxygen_bond_angstrom": 2.004, "share_of_its_oxygens_on_Si": 0.5, "share_of_its_oxygens_on_Hf": 0.8}}, "Si_O_Si_bridges": 42, "oxygens_on_one_Si": 13, "O_O_bonds": 0}, "structure_from_the_learned_potentials": {"cell_angstrom": [10.5, 10.5, 28.0], "elements": "O O Si O O O O Si Si O O Si O O O Si O O Si Si Si O O Si O O O Si O O Si Si O O O O O Si Si O O O Si Si O O Si O O Si O O O O O O O O O Si O Si Si O O O O Si Si O O Si O Hf O Hf O Hf Hf O O Hf Hf O O O O Hf O O O O O O O Hf O Hf O Hf O Hf O O Hf O O Hf O O O Hf O Hf O O O O O Hf O O O Hf O O O O Hf Hf O Hf Hf Hf O O O Hf O O O O O Hf Li Ca Li O Li O Li O O Li O Li Ca", "tags": "0111010001010011100100100000110011000100101011101110101000011010111101111122111211212222112221121111121221112222222211111211121212211212222112221111111111111", "positions_angstrom": [[2.293, 9.936, 7.399], [7.973, 0.548, 10.03], [5.269, 0.126, 12.773], [2.757, 5.308, 11.038], [10.026, 10.475, 7.604], [9.719, 7.449, 12.242], [7.614, 9.796, 6.295], [3.198, 8.731, 6.804], [0.568, 2.601, 8.872], [2.334, 3.152, 12.662], [9.346, 1.275, 5.507], [3.201, 2.111, 11.791], [1.461, 1.271, 8.88], [9.196, 4.045, 5.638], [4.746, 8.979, 12.624], [6.601, 6.199, 10.003], [4.375, 0.032, 14.373], [6.15, 9.936, 8.451], [1.002, 10.329, 8.298], [7.912, 4.179, 11.813], [3.392, 6.002, 7.681], [3.493, 7.612, 7.957], [9.256, 4.97, 11.368], [0.441, 7.893, 6.004], [5.853, 1.203, 6.489], [0.282, 7.858, 7.646], [1.754, 5.787, 7.747], [6.083, 5.442, 6.946], [8.028, 6.976, 10.239], [4.56, 1.599, 12.493], [0.398, 6.431, 8.456], [9.341, 2.633, 6.428], [6.734, 4.774, 10.814], [3.652, 2.853, 10.416], [2.081, 8.043, 5.732], [0.166, 2.857, 7.33], [4.703, 9.292, 6.323], [2.935, 4.204, 9.903], [6.062, 10.117, 6.834], [10.09, 9.16, 5.423], [4.016, 8.24, 15.973], [6.029, 2.026, 8.95], [2.906, 4.252, 15.881], [9.2, 10.286, 6.199], [0.932, 9.572, 9.762], [1.426, 3.819, 9.433], [1.023, 10.343, 11.206], [9.614, 5.577, 7.86], [10.134, 0.658, 11.531], [4.976, 7.329, 12.364], [9.728, 2.506, 9.738], [6.267, 6.156, 8.389], [3.456, 7.009, 12.844], [4.55, 5.86, 6.479], [2.305, 0.785, 11.446], [10.116, 6.56, 5.492], [7.469, 5.895, 6.173], [5.995, 3.833, 6.95], [8.076, 2.392, 7.407], [6.398, 0.585, 9.664], [5.576, 10.484, 10.906], [9.087, 5.544, 6.284], [8.999, 1.535, 10.773], [3.85, 4.76, 8.65], [1.206, 9.171, 12.306], [0.482, 4.758, 13.769], [5.414, 7.122, 10.741], [0.208, 8.296, 13.254], [6.465, 2.39, 7.432], [8.127, 2.55, 11.72], [0.24, 6.627, 10.022], [9.426, 6.524, 10.966], [6.736, 0.159, 13.486], [6.181, 0.574, 15.69], [4.628, 0.351, 20.568], [8.12, 1.612, 22.146], [1.665, 5.026, 16.562], [1.396, 5.792, 18.414], [2.218, 5.229, 12.985], [6.366, 2.764, 22.575], [4.319, 4.231, 16.702], [3.181, 8.695, 14.31], [9.867, 4.198, 21.044], [8.657, 7.509, 17.507], [4.628, 5.6, 20.562], [9.874, 0.322, 22.521], [1.117, 0.356, 20.563], [4.622, 6.86, 22.144], [1.269, 7.477, 14.2], [3.463, 4.964, 14.506], [9.876, 8.013, 22.574], [8.124, 8.328, 20.76], [4.625, 8.327, 20.755], [9.574, 2.549, 14.785], [7.562, 0.951, 17.186], [4.621, 1.613, 22.147], [9.936, 5.105, 18.649], [4.66, 5.178, 18.474], [4.594, 0.571, 16.964], [8.019, 5.702, 18.229], [3.03, 9.422, 18.855], [1.118, 1.613, 22.145], [9.992, 9.774, 16.691], [1.117, 3.08, 20.754], [1.12, 6.864, 22.14], [2.43, 2.765, 15.419], [6.452, 2.455, 15.181], [9.237, 4.52, 14.792], [6.377, 0.322, 22.518], [4.62, 3.074, 20.752], [2.87, 5.571, 22.506], [9.873, 9.45, 21.047], [8.116, 5.606, 20.563], [2.869, 4.194, 21.041], [8.118, 3.079, 20.756], [1.112, 5.604, 20.56], [7.705, 4.383, 13.403], [2.792, 4.369, 18.97], [6.481, 4.36, 18.905], [10.111, 7.886, 16.07], [1.89, 10.028, 14.98], [2.871, 8.01, 22.572], [1.69, 0.867, 17.443], [2.911, 0.924, 15.935], [9.099, 6.588, 14.944], [6.371, 5.571, 22.52], [5.918, 6.683, 17.864], [6.371, 8.012, 22.577], [4.597, 8.305, 17.914], [6.376, 9.446, 21.049], [8.129, 0.355, 20.565], [1.032, 9.727, 18.274], [8.015, 9.638, 17.847], [6.369, 4.197, 21.046], [7.071, 9.236, 16.013], [9.868, 2.764, 22.574], [2.871, 0.321, 22.514], [8.122, 6.86, 22.148], [2.87, 2.762, 22.572], [3.356, 6.782, 18.39], [9.729, 9.604, 19.054], [1.123, 8.33, 20.75], [9.867, 5.572, 22.516], [2.874, 9.446, 21.047], [7.563, 2.777, 16.838], [7.583, 8.271, 14.086], [4.166, 0.693, 18.814], [8.012, 4.637, 16.496], [9.922, 0.655, 15.4], [6.077, 6.725, 13.322], [5.016, 8.838, 9.806], [9.726, 9.108, 14.217], [6.243, 9.283, 18.809], [0.895, 2.846, 14.05], [0.996, 7.702, 17.551], [7.801, 2.105, 13.819], [5.855, 4.625, 14.921]]}, "structure_after_r2SCAN": {"cell_angstrom": [10.5, 10.5, 28.0], "elements": "O O Si O O O O Si Si O O Si O O O Si O O Si Si Si O O Si O O O Si O O Si Si O O O O O Si Si O O O Si Si O O Si O O Si O O O O O O O O O Si O Si Si O O O O Si Si O O Si O Hf O Hf O Hf Hf O O Hf Hf O O O O Hf O O O O O O O Hf O Hf O Hf O Hf O O Hf O O Hf O O O Hf O Hf O O O O O Hf O O O Hf O O O O Hf Hf O Hf Hf Hf O O O Hf O O O O O Hf Li Ca Li O Li O Li O O Li O Li Ca", "tags": "0111010001010011100100100000110011000100101011101110101000011010111101111122111211212222112221121111121221112222222211111211121212211212222112221111111111111", "positions_angstrom": [[2.293, 9.936, 7.399], [7.988, 0.51, 9.986], [5.232, 0.018, 12.761], [2.752, 5.289, 11.038], [10.026, 10.475, 7.604], [9.658, 7.434, 12.211], [7.614, 9.796, 6.295], [3.198, 8.731, 6.804], [0.568, 2.601, 8.872], [2.262, 3.071, 12.555], [9.346, 1.275, 5.507], [3.185, 2.036, 11.764], [1.461, 1.271, 8.88], [9.196, 4.045, 5.638], [4.693, 8.89, 12.415], [6.6, 6.163, 9.987], [4.377, -0.231, 14.33], [6.15, 9.936, 8.451], [1.002, 10.329, 8.298], [7.875, 4.128, 11.806], [3.392, 6.002, 7.681], [3.493, 7.612, 7.957], [9.223, 4.926, 11.369], [0.441, 7.893, 6.004], [5.853, 1.203, 6.489], [0.282, 7.858, 7.646], [1.754, 5.787, 7.747], [6.083, 5.442, 6.946], [8.025, 6.937, 10.199], [4.486, 1.487, 12.553], [0.398, 6.431, 8.456], [9.341, 2.633, 6.428], [6.719, 4.727, 10.783], [3.678, 2.811, 10.408], [2.081, 8.043, 5.732], [0.166, 2.857, 7.33], [4.703, 9.292, 6.323], [2.954, 4.176, 9.92], [6.062, 10.117, 6.834], [10.09, 9.16, 5.423], [4.169, 7.877, 15.916], [6.029, 2.026, 8.95], [2.838, 3.885, 15.766], [9.2, 10.286, 6.199], [0.912, 9.547, 9.735], [1.448, 3.804, 9.418], [1.009, 10.296, 11.191], [9.614, 5.577, 7.86], [10.132, 0.638, 11.506], [5.088, 7.253, 12.292], [9.721, 2.496, 9.72], [6.267, 6.156, 8.389], [3.698, 6.767, 12.925], [4.55, 5.86, 6.479], [2.324, 0.698, 11.374], [10.116, 6.56, 5.492], [7.469, 5.895, 6.173], [5.995, 3.833, 6.95], [8.076, 2.392, 7.407], [6.406, 0.577, 9.648], [5.575, 10.53, 10.896], [9.087, 5.544, 6.284], [8.994, 1.508, 10.744], [3.85, 4.76, 8.65], [1.176, 9.128, 12.281], [0.459, 4.568, 13.745], [5.384, 7.063, 10.653], [0.28, 8.13, 13.211], [6.465, 2.39, 7.432], [8.086, 2.502, 11.66], [0.222, 6.596, 10.021], [9.394, 6.476, 10.954], [6.718, 0.007, 13.434], [6.19, 0.366, 15.72], [4.571, -0.182, 20.462], [8.063, 1.08, 22.041], [1.605, 4.641, 16.478], [1.34, 5.406, 18.316], [2.184, 5.169, 12.994], [6.309, 2.231, 22.47], [4.238, 3.788, 16.608], [3.298, 8.423, 14.306], [9.809, 3.666, 20.938], [8.475, 7.247, 17.525], [4.57, 5.068, 20.456], [9.816, -0.21, 22.415], [1.06, -0.176, 20.457], [4.565, 6.328, 22.038], [1.423, 7.16, 13.831], [3.422, 4.698, 14.467], [9.819, 7.481, 22.468], [8.066, 7.796, 20.654], [4.568, 7.795, 20.649], [9.54, 2.332, 14.626], [7.376, 0.755, 17.352], [4.564, 1.08, 22.041], [9.867, 4.816, 18.47], [4.579, 4.7, 18.393], [4.561, 0.328, 16.917], [7.922, 5.383, 18.186], [2.98, 8.98, 18.743], [1.061, 1.081, 22.039], [9.956, 9.626, 16.719], [1.06, 2.548, 20.648], [1.062, 6.331, 22.034], [2.352, 2.419, 15.252], [6.435, 2.225, 15.191], [9.233, 4.298, 14.774], [6.32, -0.21, 22.412], [4.563, 2.542, 20.646], [2.813, 5.038, 22.4], [9.816, 8.918, 20.941], [8.059, 5.074, 20.457], [2.812, 3.661, 20.935], [8.061, 2.547, 20.65], [1.055, 5.071, 20.454], [7.661, 4.256, 13.398], [2.718, 3.91, 18.865], [6.43, 3.871, 18.763], [9.903, 7.684, 16.184], [1.952, 9.577, 15.153], [2.813, 7.478, 22.466], [1.746, 0.631, 17.514], [2.869, 0.64, 15.947], [9.15, 6.384, 14.895], [6.314, 5.039, 22.414], [5.848, 6.221, 17.793], [6.313, 7.48, 22.471], [4.556, 7.844, 17.89], [6.319, 8.914, 20.943], [8.071, -0.177, 20.459], [1.015, 9.453, 18.233], [7.968, 9.459, 17.916], [6.312, 3.665, 20.94], [7.278, 9.124, 15.938], [9.811, 2.232, 22.468], [2.813, -0.211, 22.408], [8.065, 6.328, 22.042], [2.812, 2.23, 22.466], [3.291, 6.333, 18.313], [9.712, 9.129, 18.986], [1.066, 7.798, 20.644], [9.81, 5.04, 22.41], [2.816, 8.914, 20.941], [7.272, 2.616, 17.108], [7.727, 8.256, 13.932], [4.102, 0.301, 18.747], [7.924, 4.398, 16.421], [9.912, 0.346, 15.263], [6.336, 6.769, 13.109], [4.864, 8.903, 10.113], [9.884, 8.915, 14.271], [6.186, 8.844, 18.722], [0.84, 2.67, 13.873], [0.904, 7.361, 17.467], [7.763, 1.912, 13.8], [5.858, 4.379, 14.987]]}, "run_times": ["melt and quench of 2 cells with the learned potential PET-MAD, 64 runs (157 atoms): 1,968 to 5,883 s each on 4 vCPUs (AMD EPYC, Intel Xeon).", "r²SCAN relaxation, 127 runs (157 atoms): 94 to 970 s each on 16 vCPUs (AMD EPYC, Intel Xeon).", "HSE06 single point, 4 runs (157 atoms): 369 to 795 s each on 16 vCPUs (AMD EPYC, Intel Xeon)."]}